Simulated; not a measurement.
{"formula": "ZnPo", "space_group": "F-43m", "property": "Seebeck coefficient against doping and temperature", "of": {"carriers": "holes"}, "method": {"name": "Boltzmann equation at a constant relaxation time, on r²SCAN's bands with spin–orbit coupling and without rVV10", "program": "The DFT code and BoltzTraP2 26.3.1", "known_error": "In our tests on six undoped semimetals at 300 K, it had the wrong sign in four, and missed the measured coefficients by 9 to 177 μV/K. In later tests with the DFT code on ScAs and WSi₂, whose bands overlap by over 1 eV, it had the right signs, and missed their small coefficients by up to 7 μV/K. In our tests on 18 doped crystals with gaps under 1 eV in r²SCAN, it missed 76 measured coefficients by 24 μV/K in the median, and nine in ten by under 100."}, "notes": ["BoltzTraP2 interpolated the bands from 84 k-points that symmetry leaves distinct, and misses further points near the edges by about 1 meV.", "The undoped values hang on the gap, and the coefficient above all on the assumption that electrons and holes have the same relaxation time.", "Each mass is that of one parabolic band with as many holes and the same conductivity or Seebeck coefficient. Those are of the holes alone, and count the undoped crystal's own among them.", "While one sign of carrier conducts, the coefficient depends on how the relaxation time changes with energy, and not on its length. The second set of values has scattering in proportion to the density of states, which in doped crystals missed measurements by more, nearly always falling short, and sometimes had the wrong sign.", "The highest power factor is sought among the dopings of 10¹⁷ to 10²¹ per cm³ that give the coefficient the carriers' own sign, and leave the Fermi level within 0.5 eV of the gap.", "Doping only moves the Fermi level in the static crystal's bands, which is crude at 10²¹ per cm³. Phonon drag and polarons are left out, and whether the crystal can be so doped or so heated isn't calculated.", "The remaining notes are on the crystal's structure and ground state.", "Nearly all the compounds of Po from which the hull is built are copies of like elements' compounds, so a missing competing phase is likelier than usual.", "Without spin–orbit coupling, the gap in r²SCAN+rVV10 of a compound of Pb, Bi or Po can be far wider than the real one, as it is in PbTe and Bi₂Te₃.", "With spin–orbit coupling a gap in r²SCAN+rVV10 is usually too narrow, so it needn't be nearer the real one than the gap without."], "caution": "Some of these results are doubtful; see the notes after them.", "values": {"net_doping_per_cm3": [1e+18, 1e+19, 1e+20, 1e+21], "seebeck_coefficient_microvolt_per_K": {"300 K": [-26, 162, 75, null], "600 K": [-45, 74, 131, null], "900 K": [-49, 15, 161, null]}, "seebeck_coefficient_with_scattering_by_density_of_states_microvolt_per_K": {"300 K": [-99, -129, 42, null], "600 K": [-79, -108, 6, null], "900 K": [-69, -86, -61, null]}, "conductivity_over_relaxation_time_1e18_per_ohm_m_s": {"300 K": [0.48, 0.74, 6.0, null], "600 K": [1.4, 1.3, 5.9, null], "900 K": [2.5, 2.3, 5.9, null]}, "undoped_seebeck_coefficient_microvolt_per_K": {"300 K": -63, "600 K": -56, "900 K": -55}, "undoped_seebeck_coefficient_with_scattering_by_density_of_states_microvolt_per_K": {"300 K": -84, "600 K": -75, "900 K": -67}, "undoped_conductivity_over_relaxation_time_1e18_per_ohm_m_s": {"300 K": 0.54, "600 K": 1.4, "900 K": 2.6}, "undoped_carriers_of_each_sign_per_cm3": {"300 K": 1.2e+18, "600 K": 3.9e+18, "900 K": 8.3e+18}, "fermi_level_below_the_valence_band_top_eV": {"300 K": [-0.04, 0.01, 0.14, null], "600 K": [-0.09, -0.04, 0.12, null], "900 K": [-0.14, -0.09, 0.09, null]}, "conductivity_mass_in_electron_masses": {"300 K": [0.44, 0.44, 0.47, null], "600 K": [0.46, 0.46, 0.48, null], "900 K": [0.48, 0.48, 0.5, null]}, "seebeck_mass_in_electron_masses": {"300 K": [0.53, 0.54, 0.56, null], "600 K": [0.55, 0.55, 0.57, null], "900 K": [0.57, 0.57, 0.58, null]}, "highest_power_factor_over_relaxation_time_1e10_W_per_m_K2_s": {"300 K": 3.7, "600 K": 10, "900 K": 19}, "doping_at_that_power_factor_per_cm3": {"300 K": 5e+19, "600 K": 1e+20, "900 K": 3e+20}, "seebeck_coefficient_at_that_power_factor_microvolt_per_K": {"300 K": 113, "600 K": 112, "900 K": 106}, "gap_of_these_bands_eV": 0.0}, "structure": {"cell": {"a": 6.288}, "sites": [["Zn", "4a", 0, 0, 0], ["Po", "4c", 0.25, 0.25, 0.25]], "relaxed_in": "r²SCAN+rVV10", "starting_structure": "a measured one from the Crystallography Open Database"}, "ground_state": {"method": "r²SCAN+rVV10", "program": "dft", "energy_above_hull_meV_per_atom": 0, "magnetic_order": "none"}, "notes_on_the_results": {"notes": ["The undoped crystal's own electrons and holes change the coefficient by 10 μV/K or more up to 10¹⁹ per cm³ at 300 K, up to 10¹⁹ at 600 K and up to 10²⁰ at 900 K, and the second set's often at heavier doping and lower temperature too. Those values, of which some even have their sign reversed, hang on the gap, and on giving electrons and holes the same relaxation time. r²SCAN can close a real gap. HSE06 gives these bands no gap.", "The bands have next to no gap or overlap, against a gap of 0.20 eV without spin–orbit coupling. A narrow gap or an overlap can change much with the method, and these results with it.", "Within 0.3 eV of their top, the valence bands have maxima at Γ (one valley).", "A null Seebeck coefficient at one doping is where the Fermi level would lie over 0.5 eV beyond the gap, which wasn't calculated."]}, "run_times": {"this_property": ["r²SCAN single point, 2 runs (2 atoms): 1 s (5×5×5 k-mesh) and 3 s (9×9×9 k-mesh) on 4 vCPUs (AMD EPYC).", "r²SCAN single point with band energies, 3 runs (2 atoms, 7×7×7 k-mesh): from 2 s to 3 s (both of those: bands at 2 k-points) on 4 vCPUs (AMD EPYC), summing to 8 s.", "r²SCAN+SOC single point with band energies, 4 runs (2 atoms, 7×7×7 k-mesh): from 9 s (bands at 7 k-points) to 26 s (bands at 54 k-points) on 4 vCPUs, summing to 62 s.", "BoltzTraP2, band interpolation and Boltzmann transport (2 atoms, 6 bands, 84 irreducible k-points): 16 s on 4 vCPUs (AMD EPYC).", "BoltzTraP2, band interpolation and search for valleys (2 atoms, 6 bands, 84 irreducible k-points): 19 s on 4 vCPUs (AMD EPYC).", "Together these used 7.3 vCPU-minutes."]}}